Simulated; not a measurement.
{"material": "amorphous SiO₂/largely crystalline HfO₂ with an oxide layer of 50% Ce and 50% Ga", "family": "dipole layers between amorphous silica and largely crystalline hafnia", "design": {"dopant": "Ce", "codopant": "Ga", "share": 50}, "added_cations_1e14_per_cm2": {"Ce": 3.63, "Ga": 3.63}, "method": "Learned potentials made this structure. NEP89 quenched the two films, and PET-MAD relaxed them, and then, with every mass set to 25 u, melted the middle of the stack at 5000 K, held it at 3200 K for 4.5 ps, cooled it to 1400 K in 9 ps and then to 100 K, and relaxed it. r²SCAN at 500 eV (PAW, Γ point, dipole correction) then relaxed it for up to 12 steps, towards 0.12 eV/Å. Atoms tagged 0 stayed where the potentials put them, and those tagged 2 moved as one body. The undoped stacks' and crystalline oxides' values were calculated beforehand in the DFT code, with the same PAW files. A threshold shift is the vacuum step of a blank, which is the same stack with a layer of HfO₂, less this stack's.", "check_against_measurements": "This method missed its check: for six elements, differences between mean shifts were 0.32 V off, where 0.25 was allowed and predicting no change gives 0.44. That supports a large change's direction, and not its size. The other quantities are unchecked. No measured shift was compared for Ce. No measured shift was compared for Ga.", "limits": "There is no silicon channel, gate metal or fixed charge, and the layer was put at the interface by hand. The potentials have no explicit long-range electrostatics. PET-MAD's energies favour large dipoles more than r²SCAN's do, so it probably exaggerates differences between layers. The slab's free faces can set its gap. The melt's height is fixed by an assumed volume for each oxide, which the added thickness mostly repeats.", "note": "This is one small glass. Its step scatters from glass to glass by 0.6 to 1.2 V, depending on the layer, so only the mean of many is a prediction. A state's shares are as the DFT code divides it among the atoms, and another division would give other shares.", "zero_of_the_shifts": "The blank only adds HfO₂ to HfO₂, which should shift nothing, yet its vacuum step lies 0.26 ± 0.05 V from that of the stack with no layer, for an unknown cause. So the zero of these shifts is unsure by about that much, and those from the blank were mostly more negative than the measured ones. This layer's mean shift is negative from the blank and positive from the stack with no layer, so the calculation doesn't show which way it moves a threshold.", "threshold_shift_of_all_cells_V": {"mean": -0.253, "standard_error": 0.059, "cells": 126, "mean_from_the_stack_with_no_layer": 0.024}, "r2SCAN": {"vacuum_step_hafnia_less_silica_eV": -1.783, "slab_gap_eV": 1.576, "highest_filled_state_shares": {"O": 0.93, "Si": 0.02, "Hf": 0.01, "Ce": 0.03, "Ga": 0.0}, "lowest_empty_state_shares": {"O": 0.03, "Si": 0.0, "Hf": 0.0, "Ce": 0.96, "Ga": 0.0}, "threshold_shift_V": 0.198, "largest_force_left_eV_per_angstrom": 0.081, "dopants": {"Ce": {"effective_coordination_number": 3.88, "oxygen_bond_angstrom": 2.171, "share_of_its_oxygens_on_Si": 0.44, "share_of_its_oxygens_on_Hf": 0.44}, "Ga": {"effective_coordination_number": 4.32, "oxygen_bond_angstrom": 1.884, "share_of_its_oxygens_on_Si": 0.56, "share_of_its_oxygens_on_Hf": 0.44}}, "Si_O_Si_bridges": 40, "oxygens_on_one_Si": 16, "O_O_bonds": 0}, "structure_from_the_learned_potentials": {"cell_angstrom": [10.5, 10.5, 29.0], "elements": "O O Si O O O O Si O O O Si O O O Si O Si Si O O O O O O O Si O Si Si O O O Si O O Si O Si O Si O O O O Si O O Si O Si O O O O Si O O Si O O Si Si O O Si Si O Si Si O O O Hf O Hf O Hf Hf Hf Hf Hf O O O O O Hf O O O O O O O Hf O Hf O Hf O Hf O O Hf O Hf O Hf O O O Hf O O O O Hf O O O O O Hf O Hf Hf O O O Hf O Hf O O O O Hf O Hf O O O O Ce O O Ce O O Ga Ce O O O O Ga O O O Ga O O O Ce Ga", "tags": "0111011001111001111101001101100101010000011001100000110001111011000011011112221212222212111212112221222111221211112221221212112112111111222221211111111111111111111111", "positions_angstrom": [[8.967, 6.445, 8.294], [3.555, 5.672, 12.041], [2.862, 2.725, 11.657], [4.78, 6.809, 9.911], [9.405, 0.626, 8.18], [0.416, 5.522, 12.685], [9.339, 4.954, 10.454], [9.169, 3.607, 6.425], [5.308, 5.463, 5.466], [2.254, 6.88, 17.976], [8.57, 10.296, 10.648], [7.684, 9.135, 11.419], [10.267, 9.248, 14.807], [7.286, 8.563, 8.058], [1.901, 3.538, 7.707], [3.089, 8.315, 13.702], [7.038, 2.157, 13.063], [2.1, 4.334, 9.09], [9.718, 10.276, 9.5], [2.77, 9.657, 9.894], [4.008, 9.13, 7.547], [3.704, 4.633, 9.16], [6.119, 5.39, 7.899], [0.86, 5.498, 8.968], [4.522, 2.518, 11.789], [9.33, 3.148, 17.654], [3.455, 10.267, 8.542], [9.266, 3.426, 12.522], [1.73, 10.361, 10.928], [6.698, 5.622, 6.347], [3.082, 10.198, 5.385], [0.558, 0.475, 10.008], [2.336, 0.606, 7.718], [8.631, 2.262, 13.449], [7.866, 4.524, 6.0], [2.394, 1.139, 11.751], [9.377, 0.523, 6.553], [7.292, 7.122, 5.992], [1.704, 3.716, 6.104], [3.676, 7.601, 5.251], [1.979, 0.696, 6.124], [3.728, 8.259, 12.163], [6.178, 9.774, 11.32], [3.804, 6.419, 7.431], [4.608, 0.813, 9.065], [6.816, 5.799, 12.869], [6.686, 2.282, 10.502], [8.884, 2.026, 6.101], [8.414, 7.812, 8.968], [9.402, 3.874, 8.01], [4.685, 5.792, 8.622], [0.396, 0.261, 5.976], [2.025, 3.374, 10.408], [3.813, 2.98, 16.398], [2.661, 4.949, 5.542], [9.754, 5.168, 8.915], [0.123, 4.007, 5.743], [1.002, 9.506, 12.068], [8.99, 3.816, 16.134], [8.458, 5.95, 12.731], [7.853, 7.782, 10.478], [7.172, 8.71, 6.424], [9.563, 4.912, 12.05], [6.426, 4.493, 11.995], [8.358, 9.813, 6.055], [4.127, 9.036, 5.93], [3.829, 6.07, 5.848], [2.122, 2.226, 5.548], [4.435, 6.917, 11.527], [6.153, 2.911, 11.899], [5.762, 9.239, 5.758], [9.784, 8.723, 9.012], [8.913, 6.864, 18.03], [1.95, 0.334, 19.586], [0.457, 7.219, 16.307], [3.755, 9.217, 22.214], [0.254, 5.336, 23.694], [2.002, 1.38, 23.317], [7.086, 3.101, 18.269], [7.251, 3.973, 22.224], [7.245, 8.192, 18.136], [2.003, 6.632, 23.322], [8.993, 5.383, 21.742], [7.255, 7.78, 23.749], [8.991, 0.132, 21.731], [0.253, 7.778, 23.744], [7.205, 6.789, 19.85], [0.253, 3.97, 22.219], [1.659, 4.418, 17.939], [0.298, 9.442, 20.094], [3.744, 9.436, 20.095], [5.506, 8.102, 21.933], [5.518, 1.832, 18.107], [2.002, 5.382, 21.738], [3.784, 1.378, 19.82], [0.276, 8.118, 18.123], [7.25, 2.528, 23.746], [7.252, 9.219, 22.214], [9.0, 2.856, 21.93], [8.982, 5.758, 19.678], [9.002, 8.102, 21.93], [0.252, 9.218, 22.215], [7.247, 0.086, 23.688], [0.16, 4.268, 20.034], [0.729, 0.117, 13.781], [9.117, 9.416, 18.051], [8.999, 1.382, 23.316], [5.501, 2.856, 21.932], [3.769, 8.23, 18.479], [5.504, 5.384, 21.74], [7.242, 8.4, 16.141], [3.769, 6.792, 19.958], [3.729, 2.865, 18.392], [7.54, 1.449, 19.41], [3.754, 0.083, 23.687], [2.005, 2.853, 21.927], [0.253, 2.526, 23.739], [9.058, 0.129, 19.657], [5.5, 0.133, 21.728], [3.753, 7.777, 23.744], [5.426, 6.994, 17.971], [2.003, 8.103, 21.93], [7.251, 9.458, 20.022], [5.504, 6.632, 23.327], [6.527, 5.943, 14.441], [5.476, 5.728, 19.613], [5.501, 1.378, 23.317], [2.644, 5.242, 15.166], [3.609, 4.219, 20.018], [0.245, 0.085, 23.687], [5.585, 0.354, 19.553], [7.387, 4.246, 19.907], [2.009, 5.635, 19.611], [7.449, 4.21, 16.57], [5.439, 9.499, 18.109], [10.115, 4.884, 15.727], [7.25, 5.336, 23.704], [9.002, 6.633, 23.326], [3.75, 2.525, 23.746], [3.753, 3.969, 22.221], [2.0, 0.13, 21.734], [1.944, 1.886, 18.216], [3.753, 5.335, 23.696], [2.007, 9.424, 18.107], [4.978, 4.901, 15.669], [4.274, 7.796, 14.714], [5.305, 0.221, 14.656], [10.096, 7.357, 14.242], [0.294, 6.805, 19.72], [5.935, 7.004, 12.225], [5.865, 0.71, 10.294], [6.189, 8.866, 14.425], [8.794, 2.676, 15.016], [2.681, 9.822, 14.108], [9.517, 0.967, 13.224], [5.366, 4.336, 18.145], [2.235, 5.298, 13.296], [5.024, 3.578, 14.279], [1.804, 7.298, 13.75], [2.412, 3.412, 13.03], [1.333, 5.529, 16.414], [1.63, 1.524, 14.879], [0.068, 1.446, 19.674], [8.021, 8.781, 12.957], [3.657, 1.673, 14.644], [0.448, 2.974, 18.628]]}, "structure_after_r2SCAN": {"cell_angstrom": [10.5, 10.5, 29.0], "elements": "O O Si O O O O Si O O O Si O O O Si O Si Si O O O O O O O Si O Si Si O O O Si O O Si O Si O Si O O O O Si O O Si O Si O O O O Si O O Si O O Si Si O O Si Si O Si Si O O O Hf O Hf O Hf Hf Hf Hf Hf O O O O O Hf O O O O O O O Hf O Hf O Hf O Hf O O Hf O Hf O Hf O O O Hf O O O O Hf O O O O O Hf O Hf Hf O O O Hf O Hf O O O O Hf O Hf O O O O Ce O O Ce O O Ga Ce O O O O Ga O O O Ga O O O Ce Ga", "tags": "0111011001111001111101001101100101010000011001100000110001111011000011011112221212222212111212112221222111221211112221221212112112111111222221211111111111111111111111", "positions_angstrom": [[8.967, 6.445, 8.294], [3.476, 5.676, 11.988], [2.792, 2.668, 11.578], [4.769, 6.823, 9.905], [9.405, 0.626, 8.18], [0.298, 5.463, 12.668], [9.307, 4.908, 10.442], [9.169, 3.607, 6.425], [5.308, 5.463, 5.466], [1.986, 6.416, 17.73], [8.479, 10.275, 10.576], [7.667, 9.088, 11.4], [10.243, 9.239, 14.793], [7.286, 8.563, 8.058], [1.901, 3.538, 7.707], [2.992, 8.262, 13.689], [6.919, 2.019, 12.913], [2.092, 4.336, 9.076], [9.692, 10.27, 9.49], [2.754, 9.64, 9.88], [4.008, 9.13, 7.547], [3.692, 4.645, 9.175], [6.119, 5.39, 7.899], [0.86, 5.498, 8.968], [4.441, 2.451, 11.682], [9.087, 2.696, 17.526], [3.455, 10.267, 8.542], [9.135, 3.364, 12.532], [1.693, 10.301, 10.912], [6.698, 5.622, 6.347], [3.082, 10.198, 5.385], [0.522, 0.459, 10.028], [2.336, 0.606, 7.718], [8.507, 2.09, 13.302], [7.866, 4.524, 6.0], [2.326, 1.08, 11.767], [9.377, 0.523, 6.553], [7.292, 7.122, 5.992], [1.704, 3.716, 6.104], [3.676, 7.601, 5.251], [1.979, 0.696, 6.124], [3.727, 8.254, 12.187], [6.154, 9.711, 11.328], [3.804, 6.419, 7.431], [4.608, 0.813, 9.065], [6.7, 5.672, 12.837], [6.639, 2.247, 10.382], [8.884, 2.026, 6.101], [8.414, 7.812, 8.968], [9.402, 3.874, 8.01], [4.685, 5.792, 8.622], [0.396, 0.261, 5.976], [1.975, 3.299, 10.325], [3.623, 2.744, 16.242], [2.661, 4.949, 5.542], [9.754, 5.168, 8.915], [0.123, 4.007, 5.743], [0.953, 9.415, 12.023], [8.797, 3.426, 16.029], [8.336, 5.86, 12.71], [7.843, 7.737, 10.469], [7.172, 8.71, 6.424], [9.454, 4.834, 12.038], [6.319, 4.416, 11.901], [8.358, 9.813, 6.055], [4.127, 9.036, 5.93], [3.829, 6.07, 5.848], [2.122, 2.226, 5.548], [4.388, 6.907, 11.51], [6.06, 2.833, 11.772], [5.762, 9.239, 5.758], [9.785, 8.714, 9.026], [8.711, 6.407, 17.835], [1.741, -0.139, 19.353], [0.166, 6.895, 16.065], [3.525, 8.716, 21.981], [0.023, 4.835, 23.461], [1.772, 0.88, 23.085], [6.857, 2.627, 18.069], [7.02, 3.472, 21.991], [7.051, 7.73, 17.923], [1.773, 6.132, 23.089], [8.763, 4.883, 21.51], [7.025, 7.28, 23.516], [8.761, -0.368, 21.498], [0.023, 7.278, 23.512], [6.993, 6.3, 19.625], [0.022, 3.469, 21.987], [1.419, 3.972, 17.737], [0.069, 8.955, 19.858], [3.525, 8.945, 19.845], [5.276, 7.602, 21.701], [5.281, 1.36, 17.872], [1.772, 4.882, 21.506], [3.566, 0.896, 19.613], [0.029, 7.684, 17.958], [7.02, 2.027, 23.514], [7.022, 8.718, 21.982], [8.769, 2.356, 21.698], [8.771, 5.245, 19.451], [8.772, 7.602, 21.698], [0.022, 8.717, 21.983], [7.017, -0.415, 23.456], [-0.049, 3.771, 19.826], [0.639, 0.1, 13.7], [8.891, 8.971, 17.851], [8.768, 0.882, 23.084], [5.271, 2.356, 21.7], [3.539, 7.771, 18.202], [5.274, 4.884, 21.508], [7.138, 8.05, 15.961], [3.54, 6.328, 19.684], [3.521, 2.414, 18.201], [7.289, 0.964, 19.203], [3.524, -0.418, 23.454], [1.774, 2.353, 21.695], [0.023, 2.026, 23.507], [8.83, -0.313, 19.439], [5.27, -0.367, 21.496], [3.523, 7.277, 23.512], [5.216, 6.502, 17.698], [1.773, 7.603, 21.697], [7.025, 8.97, 19.79], [5.274, 6.131, 23.094], [6.366, 5.705, 14.395], [5.263, 5.279, 19.411], [5.271, 0.878, 23.084], [2.502, 5.092, 15.061], [3.369, 3.743, 19.809], [0.015, -0.415, 23.454], [5.355, -0.132, 19.317], [7.162, 3.748, 19.721], [1.779, 5.164, 19.392], [7.263, 3.852, 16.453], [5.217, 9.023, 17.865], [9.956, 4.443, 15.658], [7.02, 4.836, 23.472], [8.772, 6.133, 23.094], [3.52, 2.025, 23.514], [3.523, 3.469, 21.988], [1.77, -0.37, 21.502], [1.748, 1.418, 17.984], [3.523, 4.835, 23.463], [1.788, 8.966, 17.879], [4.811, 4.71, 15.615], [4.118, 7.716, 14.747], [5.25, 0.065, 14.619], [9.973, 7.399, 14.059], [0.064, 6.317, 19.521], [5.879, 6.946, 12.24], [5.922, 0.619, 10.228], [6.058, 8.74, 14.331], [8.599, 2.285, 14.914], [2.589, 9.78, 14.069], [9.439, 0.851, 12.969], [5.174, 3.871, 17.994], [2.137, 5.254, 13.209], [4.905, 3.402, 14.184], [1.711, 7.254, 13.657], [2.334, 3.387, 12.919], [1.104, 5.18, 16.237], [1.499, 1.517, 14.733], [-0.136, 0.966, 19.435], [8.064, 8.703, 12.916], [3.565, 1.556, 14.452], [0.255, 2.507, 18.396]]}, "run_times": ["melt and quench of 2 cells with the learned potential PET-MAD, 64 runs (166 atoms): 2,570 to 5,156 s each on 4 vCPUs (AMD EPYC, Intel Xeon).", "r²SCAN relaxation, 128 runs (166 atoms): 388 to 4,850 s each on 16 vCPUs (AMD EPYC, Intel Xeon).", "HSE06 single point, 4 runs (166 atoms): 879 to 1,239 s each on 16 vCPUs (AMD EPYC, Intel Xeon)."]}